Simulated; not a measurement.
{"formula": "Hg3ZrS2Cl6", "space_group": "P-3m1", "property": "relaxed structure and formation energy", "method": {"name": "r²SCAN+rVV10", "program": "dft", "known_error": "On layered crystals in our tests, it missed measured formation enthalpies by 0.08 eV per atom and volumes by 1.9% on average. Its competing phases and elements may have used any of our builds. Put on one zero, their energies agreed within 0.13 meV per atom in nine of ten, but about one magnetic run in fifty ended in another state."}, "notes": ["A learned potential took the relaxation's first steps, and DFT finished it. No distortion of lower symmetry was looked for, except any that an order of spins or orbitals brings, so the crystal may be unstable against one.", "The values with spin–orbit coupling rest on a further run, with no atom moved. All the others leave it out.", "The hull is built from a list of measured and predicted phases of these elements, in the same method. Most of those were relaxed by a learned potential and then loosely by DFT, which in a few left the potential's cell as it was.", "In our tests the cohesive energies of 22 transition metals missed by 0.4 eV per atom on average, and a compound carries its elements' errors in proportion.", "The gap of a halide in r²SCAN+rVV10 is typically 25 to 35% too narrow, by our tests."], "caution": "Some of these results are doubtful; see the notes after them.", "structure": {"cell": {"a": 7.435, "c": 6.943}, "sites": [["Hg", "3e", 0.5, 0, 0], ["Zr", "1b", 0, 0, 0.5], ["S", "2d", "1/3", "2/3", 0.1578], ["Cl", "6i", 0.1581, 0.8419, 0.7013]], "relaxed_in": "r²SCAN+rVV10", "before_relaxation": {"source": "a calculated one from the Alexandria database", "space_group": "P-3m1", "cell": {"a": 7.63, "c": 7.078}, "sites": [["Hg", "3e", 0.5, 0, 0], ["Zr", "1b", 0, 0, 0.5], ["S", "2d", "1/3", "2/3", 0.1489], ["Cl", "6i", 0.1548, 0.8452, 0.7009]]}}, "values": {"formation_energy_eV_per_atom": -1.248, "energy_above_hull_meV_per_atom": 12, "cohesive_energy_eV_per_atom": 3.1, "band_gap_eV": 3.15, "gap_is_direct": false, "least_direct_gap_eV": 3.31, "density_g_per_cm3": 4.85, "volume_Å3_per_atom": 27.7, "magnetic_order": "none", "formation_energy_with_spin_orbit_eV_per_atom": -1.248, "band_gap_with_spin_orbit_eV": 3.12, "least_direct_gap_with_spin_orbit_eV": 3.28, "dimensions_of_bonding": 2, "is_polar": false, "nearest_neighbours_Å": {"Hg–S": 2.41, "Zr–Cl": 2.47}, "neighbours": {"Hg": "2 S at 2.41 Å (180° apart) and 4 Cl at 3.03 Å", "Zr": "6 Cl at 2.47 Å [ZrCl₆ octahedron]", "S": "3 Hg at 2.41 Å", "Cl": "1 Zr at 2.47 Å and 2 Hg at 3.03 Å"}, "shortest_distances_of_other_pairs_Å": {"Hg–Hg": 3.72}, "lowest_mixture_of_other_formulas": [{"formula": "Hg3S2Cl2", "space_group": "I2_13", "share_of_atoms": 0.583, "formation_energy_eV_per_atom": -0.562, "structure_is_from": "the Materials Project"}, {"formula": "ZrCl4", "space_group": "P2/c", "share_of_atoms": 0.417, "formation_energy_eV_per_atom": -2.161, "structure_is_from": "the Materials Project"}], "energy_above_that_mixture_meV_per_atom": -20}, "measured": ["Measured on Hg3S2ZrCl6 (monoclinic): density 5.13 g/cm³ (X-ray density).", "Measured on ZrHg3S2Cl6 (P21/c): volume 26.16 Å³/atom (diffraction)."], "notes_on_the_results": {"notes": ["Through its 2 S and 4 Cl, Hg shares edges with 4 Hg, and corners with 4 Zr. Through its 6 Cl, Zr shares corners with 12 Hg.", "The strongest bonds, judged by their lengths, form layers and separate ZrCl₆ groups, and the shortest contact between those is Hg–Cl at 3.03 Å.", "The formation energy is relative to solid Hg, ω-Zr (lower in r²SCAN+rVV10 than its usual form), orthorhombic S₈ and Cl₂ molecules.", "The crystal lies 12 meV per atom above another structure of this formula, a measured one (COD 1534936) in space group P2_1/c. That structure has a formation energy of −1.261 eV per atom and 25.9 Å³ per atom, and is listed with 24 atoms in its primitive cell. On its own mesh of k-points, that structure's gap is 3.1 eV in r²SCAN+rVV10.", "No moments survive from a start with parallel spins.", "The band gap is indirect, from A to L. The least direct gap lies at L."]}, "run_times": {"relaxation_and_ground_state": ["The learned potential PET-MAD, first guess at the structure, which DFT may not use (12 atoms): 12 s on 4 vCPUs (AMD EPYC).", "r²SCAN+rVV10 single point, 2 runs (12 atoms): 11 s (3×3×3 k-mesh) and 20 s (36 k-points, spin-polarised) on 4 vCPUs (Intel Xeon).", "r²SCAN+rVV10 relaxation (12 atoms, 36 k-points, 7 steps): 24 s on 4 vCPUs (Intel Xeon).", "r²SCAN+rVV10 relaxation (12 atoms, 150 k-points, 2 steps): 4 s on 16 vCPUs (AMD EPYC).", "r²SCAN+rVV10 single point with band energies (12 atoms, 36 k-points, bands at 40 k-points): 8 s on 16 vCPUs (Intel Xeon).", "r²SCAN+rVV10 single point with band energies, 2 runs (12 atoms, 36 k-points): 15 s (bands at 11 k-points) and 22 s (bands at 33 k-points) on 4 vCPUs (Intel Xeon).", "r²SCAN+rVV10+SOC single point with band energies (12 atoms, 3×3×3 k-mesh, bands at 8 k-points): 10 s on 16 vCPUs (Intel Xeon).", "Together these used 13 vCPU-minutes."]}}